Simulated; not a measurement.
{"formula": "SrNiGe", "space_group": "C2/m", "property": "plasma frequency and Fermi velocity", "method": {"name": "r²SCAN", "program": "The DFT code and BoltzTraP2 26.3.1", "known_error": "In our tests on 28 metals, its plasma frequencies missed the measured ones by 13% in the median and were mostly too high, most of all in the magnets Fe and FeSn, at 1.7 and 2.6 times the measured."}, "notes": ["BoltzTraP2 interpolated the bands from 473 irreducible k-points. The sums over the Fermi surface are at 300 K, without spin–orbit coupling. The plasma frequency is Drude's, unscreened. All electrons are taken to have one mean free path λ, which isn't calculated. Correlations that make electrons heavier are left out."], "structure": {"cell": {"a": 11.815, "b": 4.148, "c": 5.706, "beta": 104.07}, "sites": [["Sr", "4i", 0.1063, 0, 0.3071], ["Ni", "4i", 0.206, 0, 0.8781], ["Ge", "4i", 0.3773, 0, 0.1896]], "relaxed_in": "r²SCAN", "starting_structure": "a calculated one from the Alexandria database"}, "values": {"plasma_frequency_eV": 2.97, "rms_fermi_velocity_1e5_m_per_s": 3.65, "resistivity_times_mean_free_path_1e-16_ohm_m2": 23.3, "lowest_plasma_frequency_eV": 2.17, "highest_plasma_frequency_eV": 3.68, "resistivity_times_mean_free_path_along_best_axis_1e-16_ohm_m2": 15.4, "resistivity_times_mean_free_path_along_worst_axis_1e-16_ohm_m2": 41.0}, "ground_state": {"method": "r²SCAN", "program": "dft", "energy_above_hull_meV_per_atom": 5, "magnetic_order": "none"}, "notes_on_the_results": {"notes": ["The plasma frequency is 3.68 eV along b, 2.87 normal to the bc plane and 2.17 along c, with a root mean square of 2.97. On their own k-mesh, these sums have 0.57 states per eV and atom at the Fermi level.", "The resistivity times λ is 15.4 × 10⁻¹⁶ Ω m² along b, 25.6 at 5° from the normal to the bc plane and 41.0 at 5° from c, with a harmonic mean of 23.3.", "The remaining notes are on the crystal's structure and ground state.", "The crystal lies 5 meV per atom above another structure of this formula, one built by analogy with a form of SrPtGe, in space group P2_13."]}, "run_times": {"this_property": ["r²SCAN single point with band energies, 3 runs (6 atoms, 360 k-points): from 10 s (bands at 168 k-points) to 13 s (bands at 320 k-points) on 16 vCPUs (AMD EPYC), summing to 35 s.", "BoltzTraP2, band interpolation and Boltzmann transport, 2 runs (6 atoms, 4 bands): 5 s (168 irreducible k-points) and 6 s (473 irreducible k-points) on 4 vCPUs (AMD EPYC).", "Together these used 10 vCPU-minutes."]}}